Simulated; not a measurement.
{"formula": "MnP4O11", "space_group": "P2_1/c", "property": "a calculation that gave no result", "of": {"calculation": "magnetocrystalline anisotropy", "settings": {"functional": "r2SCAN", "self-consistent": false}}, "method": {"name": "magnetocrystalline anisotropy, for the crystal as relaxed in r²SCAN+U (U = 1.7 eV on Mn)", "program": "dft"}, "notes": ["The remaining notes are on the crystal's structure and ground state.", "In our tests on oxides of divalent Mn or Ni, the gap in r²SCAN with a U was mostly too narrow, by up to 1.8 eV.", "r²SCAN+U can choose the wrong magnetic order, or give one to a crystal that really has none."], "caution": "The crystal's structure or ground state is in some doubt; see the notes after the results.", "structure": {"cell": {"a": 8.284, "b": 12.501, "c": 11.423, "beta": 131.36}, "sites": [["Mn", "4e", 0.0086, 0.469, 0.2368], ["P", "4e", 0.0006, 0.7113, 0.4001], ["P", "4e", 0.3445, 0.5035, 0.1598], ["P", "4e", 0.3508, 0.1517, 0.1007], ["P", "4e", 0.3504, 0.6672, 0.732], ["O", "4e", 0.0018, 0.6023, 0.3521], ["O", "4e", 0.0368, 0.1926, 0.6885], ["O", "4e", 0.1661, 0.2172, 0.0695], ["O", "4e", 0.2115, 0.5316, 0.1984], ["O", "4e", 0.2242, 0.7334, 0.578], ["O", "4e", 0.2209, 0.6047, 0.751], ["O", "4e", 0.2598, 0.0131, 0.5001], ["O", "4e", 0.2915, 0.0829, 0.9746], ["O", "4e", 0.4644, 0.0933, 0.26], ["O", "4e", 0.4849, 0.1017, 0.7643], ["O", "4e", 0.4873, 0.7435, 0.3625]], "relaxed_in": "r²SCAN+U (U = 1.7 eV on Mn)", "starting_structure": "a measured one from the Crystallography Open Database"}, "ground_state": {"method": "r²SCAN+U", "program": "dft", "energy_above_hull_meV_per_atom": 0, "magnetic_order": "antiferromagnetic", "kind_of_order_is_decided_in_this_method": false}, "notes_on_the_results": {"notes": ["The anisotropy is not settled, since spin–orbit coupling cants the spins or mixes the levels too strongly for second variation to hold. Second variation gives K = 0.0135 MJ/m³, which isn't given as a value. Spin–orbit coupling is added to the collinear state by second variation. In r²SCAN the spin moments within atomic spheres are Mn ±4.27 μB. This calculation leaves out the U, so its moments and gap differ from the ground state's. Without spin–orbit coupling, and on a rough k-mesh, the gap is about 3.8 eV. The finest k-mesh has 96 points, with 460 empty bands and a smearing of 0.05 eV.", "The remaining notes are on the crystal's structure and ground state.", "The magnetic order is undecided, since the lowest states are too close to rank with confidence.", "The gap depends on the order: in r²SCAN+U and on the same k-points, another state, with a net moment of 2.5 μB per formula unit, has a gap that is 0.07 eV narrower."]}, "run_times": {"this_calculation": ["r²SCAN single point with force-theorem magnetic anisotropy, 2 runs (64 atoms, 12 k-points, spin-polarised): 9.1 min and 66 min (96-point k-mesh for the non-self-consistent bands) on 16 vCPUs.", "pymatgen, Ewald sums of magnetic dipoles: 1 s on 4 vCPUs (AMD EPYC).", "Together these used 20 vCPU-hours."]}}